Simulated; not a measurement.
{"material": "amorphous Sn₄₀Ga₃₆Zn₂₄ oxide", "family": "amorphous oxide semiconductors", "design": {"base": "Sn", "second": "Ga", "second_percent": 36, "third": "Zn", "third_percent": 24, "fourth": null, "fourth_percent": 0}, "nominal_atomic_percent": {"Ga": 13.95, "O": 61.24, "Sn": 15.5, "Zn": 9.3}, "method": "The learned potential PET-MAD-S 1.6 cooled 6 melts of about 100 atoms (starting temperature 3300 to 3700 K) at 74 to 82 K/ps, with its pressure corrected to DFT's, to 45% of their starting temperature, and then to 300 K in a few ps. r²SCAN+rVV10 then relaxed each glass's atoms and volume at 0 K. Springs kept the hot anions from pairing. So fast a quench leaves more disorder than a real glass has, and the composition may really crystallise or unmix. VASP then calculated the cells in r²SCAN+rVV10 at one k-point, without spin. A cell counts as relaxed if no force is over 0.15 eV/Å. A learned potential proposes how the ions follow a strain or a field, and directions in which it slides are pinned. That can leave one cell's modulus a fifth too high. The moduli are Voigt's averages, an upper bound. Neighbours are counted within 1.32 times the cation's usual distance to its three nearest anions, and their means are over the cations. The mean bond length averages each kind of bond's median. The formation energy is from the elements' crystals and molecules, whose runs had their own cutoff and k-meshes, with no correction. The electrons' responses are plain r²SCAN's. ε∞ is from our DFT code, by perturbation theory on a 3×3×3 mesh, with the cells as VASP had relaxed them. The ions' part of κ is VASP's, with Born charges from a finite field at one k-point. The spectrum is VASP's, of independent electrons on a 3×3×3 mesh, with the empty bands raised by HSE06's shift. Tauc's line is fitted where α is 30,000 to 200,000 per cm, and no gap is given where it ends well below the cells' lowest transitions. The index is at 633 nm, from our DFT code's ε∞, with that spectrum's dispersion.", "check_against_measurements": {"summary": "Against measurements on dense films and bulk glasses of oxides and oxynitrides, this method's mean error, and its root-mean-square error in a change, were: density 1% low and 5% (45 cases); Young's modulus 18% low and 21% (29 cases); index 1% high and 3% (34 cases); dielectric constant κ 3% low and 37% (76 cases); Tauc gap 13% low and 23% (31 cases, and 1 with no value). Over amorphous materials of all sorts, they were 1% high and 2% for 50 bond lengths, and 1% high and 13% for 53 coordination numbers. No formation energy or thermal conductivity was compared. Those cases had ε∞ from VASP's finite field at one k-point, so the index and κ with our DFT code's ε∞ haven't been compared with measurements.", "properties": {"density": {"bar": "met", "least_change_taken_as_resolved": "12%"}, "Young's modulus": {"bar": "missed, with an error in a change of 21% (23% among films), against a bar of 11% and 64% for predicting no change", "least_change_taken_as_resolved": "26%"}, "refractive index": {"bar": "missed, with an error in a change of 4.1% among films, against a bar of 3.5% and 19% for predicting no change", "least_change_taken_as_resolved": "7%"}, "dielectric constant κ": {"bar": "missed, with an error in a change of 37% (45% among films), against a bar of 15% and 90% for predicting no change", "least_change_taken_as_resolved": "57%"}, "mean bond length": {"bar": "missed, with an error in a change of 2.7% among films, against a bar of 2% and 22% for predicting no change", "least_change_taken_as_resolved": "4%"}, "mean coordination number": {"bar": "missed, with an error in a change of 13% (15% among films), against a bar of 10% and 69% for predicting no change", "least_change_taken_as_resolved": "17%"}}}, "density_g_per_cm3": {"mean": 5.979, "standard_error": 0.064, "cells": 6}, "youngs_modulus_gpa": {"mean": 121.884, "standard_error": 7.096, "cells": 6}, "refractive_index": {"mean": 2.044, "standard_error": 0.001, "cells": 4}, "static_dielectric_constant": {"mean": 13.216, "standard_error": 0.324, "cells": 4}, "tauc_gap_ev": {"mean": 2.555, "standard_error": 0.04, "cells": 4}, "mean_coordination": {"mean": 5.185, "standard_error": 0.041, "cells": 6}, "mean_bond_length_angstrom": {"mean": 1.999, "standard_error": 0.004, "cells": 6}, "formation_energy_ev_per_atom": {"mean": -1.803, "standard_error": 0.008, "cells": 6}, "reuss_lower_bound_on_youngs_modulus_gpa": 112.024, "neighbours": {"Ga": {"O": {"number": 4.905, "median_distance_angstrom": 1.911}}, "O": {"Ga": {"number": 1.12, "median_distance_angstrom": 1.911}, "Sn": {"number": 1.476, "median_distance_angstrom": 2.06}, "Zn": {"number": 0.688, "median_distance_angstrom": 2.011}}, "Sn": {"O": {"number": 5.839, "median_distance_angstrom": 2.06}}, "Zn": {"O": {"number": 4.518, "median_distance_angstrom": 2.011}}}, "spectrum": {"note": "Near and below the gap it includes the defect states that so fast a quench leaves.", "photon_energy_ev": [1.6, 2.1, 2.6, 3.1, 3.6, 4.1, 4.6, 5.1, 5.6], "epsilon_2": [0.0, 0.0, 0.024, 0.147, 0.408, 0.702, 0.965, 1.233, 1.433]}, "notes_on_the_results": {"remarks": ["HSE06's highest filled and lowest empty levels at Γ, which may be a defect's, lie 2.56, 2.53, 2.46, 2.53 eV apart in the cells. It puts the six levels on each side of the gap 1.19 eV further apart, on average, than r²SCAN does.", "Tauc's line is fitted to the cells' mean r²SCAN spectrum of independent electrons, raised by that much, where α is 30,000 to 200,000 cm⁻¹. α first reaches 10,000 cm⁻¹ at 3.05 eV and 100,000 cm⁻¹ at 4.60 eV.", "The cells' own indices are 2.040, 2.043, 2.045, 2.046, and those cells' mean density is 5.950 g/cm³."]}, "run_times": ["r²SCAN response to a field in our DFT code, 4 runs (98 to 103 atoms): 27 to 35 s each on one H100."]}